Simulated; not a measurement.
{"formula": "SnSe2", "space_group": "Ibam", "property": "band gap under pressure", "method": {"name": "r²SCAN+rVV10, from cells of slightly less and more volume with the shape and atoms relaxed, at 0 K", "program": "dft", "known_error": "In our tests of r²SCAN on nine mostly stiff crystals without moments, the gap's dE/d ln V was on average 1.0 eV from the measured one and its dE/dP 7 meV per GPa, though a soft crystal's error per GPa can be many times that."}, "notes": ["Its molecules, chains or layers are only weakly bound to one another, so the modulus, and any slope per GPa, is rough.", "The slopes leave out spin–orbit coupling, which can change them.", "The remaining notes are on the crystal's structure and ground state.", "The gap in r²SCAN+rVV10 is typically 20 to 30% too narrow, by our tests."], "caution": "Some of these results are doubtful; see the notes after them.", "values": {"gap_slope_with_pressure_meV_per_GPa": -255, "gap_slope_with_log_volume_eV": 2.86, "least_direct_gap_slope_with_log_volume_eV": 0.37, "hydrostatic_bulk_modulus_GPa": 11.2}, "structure": {"cell": {"a": 6.401, "b": 9.19, "c": 6.651}, "sites": [["Sn", "4a", 0, 0, 0.25], ["Se", "8j", 0.2286, 0.1383, 0]], "relaxed_in": "r²SCAN+rVV10", "starting_structure": "a guess, made by putting other elements into a known structure and scaling its cell"}, "ground_state": {"method": "r²SCAN+rVV10", "program": "dft", "energy_above_hull_meV_per_atom": 113, "band_gap_eV": 1.54, "band_gap_with_spin_orbit_eV": 1.45, "magnetic_order": "none"}, "notes_on_the_results": {"notes": ["With 2% less and more volume (steps of 0.02 in ln V), and the shape and atoms relaxed, the pressure changes by +0.24 and −0.20 GPa, which is a bulk modulus of 11.2 GPa. Each 1% of volume changes a by 0.50%, b by 0.40% and c by 0.10%.", "The r²SCAN+rVV10 gap changes by −57 meV when squeezed and by +57 meV when stretched, so dE/d ln V is 2.86 eV and dE/dP is −255.1 meV per GPa.", "The least direct gap changes by −6 meV when squeezed and by +9 meV when stretched, so its dE/d ln V is 0.37 eV and its dE/dP is −33.2 meV per GPa.", "In this method a strain lowers the structure's energy, so it is mechanically unstable, and these results are for it with its symmetry kept.", "A slope of under 1 eV in the volume is within the method's error, so even its sign is unsure.", "The remaining notes are on the crystal's structure and ground state.", "The crystal lies 113 meV per atom above another structure of this formula, a measured one (COD 1548807) in space group P-3m1."]}, "run_times": {"this_property": ["r²SCAN+rVV10 relaxation in a fixed cell, 6 runs (6 atoms, 192 k-points): from 7 s (1 step) to 10 s (3 steps) on 16 vCPUs (AMD EPYC), summing to 48 s.", "r²SCAN+rVV10 single point with band energies, 3 runs (6 atoms, 48 k-points, bands at 55 k-points): 7 to 13 s each on 4 vCPUs (AMD EPYC), summing to 28 s.", "Together these used 15 vCPU-minutes."]}}